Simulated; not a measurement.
{"fragment": "Rh(CH2CHCHCH2)", "formula": "RhC4H6", "face": "Rh(211)", "about": "Part of a network of reactions for the thermal atomic layer deposition of Rh on itself. The slab was cut from the crystal at rev-vdW-DF2's lattice (a = 3.811 Å), and is 8.4 Å thick, with its lowest 50% of atoms held. It has (111) terraces three atoms wide, between (100) steps. In rev-vdW-DF2's tests of this slab with Cl, CO and an adatom, a finer k-mesh than the energies' moved an energy of adsorption by up to 0.02 eV (1.3%), a wider cell (where the site was the same) by 0.006 eV (0.4%), and more held layers by 0.03 eV (1.7%), where the percentages are of those energies' mean size. The clean slab has no moment in rev-vdW-DF2, but r²SCAN+rVV10 has a magnetic state that is 2 meV an atom lower, which isn't used.", "method": "Plane-wave PAW DFT. rev-vdW-DF2 made the structures and vibrations, from starts that learned potentials proposed, and r²SCAN+rVV10, optB88-vdW and RPBE are single points on those structures. optB88-vdW is close kin to rev-vdW-DF2, so their agreement shows little, and RPBE has no dispersion, so it binds large fragments too weakly. A star marks what is adsorbed. Each fragment is alone in its cell on a clean face, where a film that grows is crowded and rough. Energies are electronic, with no zero-point energy unless they say so. The slab is Rh72, with its lowest 36 atoms held, in a cell of 1.07 nm² by 25 Å, with a dipole correction. Its k-mesh is 2×2 shifted for structures and 3×3 for energies, which are extrapolated from a Gaussian smearing of 0.2 eV. Each energy had a search for lower electronic states. rev-vdW-DF2's also tested for a magnet, and the other methods have spin only where it found one. Free molecules and solids were relaxed in rev-vdW-DF2 too, in cells and meshes of their own, and each method has one cutoff for them and the slab. Atoms count as bonded within 1.22 times the sum of their covalent radii plus 0.1 Å, and hollows of different stacking aren't told apart. Wavenumbers are with the slab held still, so by the reduced mass the stretch of a bond to one of its atoms is too low, by up to about half where that atom is much the lighter.", "search": "The learned potential PET-MAD relaxed 112 starts, which were made by docking it at random sites. It then tried 96 changes to the lowest. Another learned potential relaxed 144 more starts. DFT relaxed 5 of the proposed structures.", "known_errors": ["Against 9 binding energies of H, O and small molecules on Ru, Rh and Ir, derived from measurements, the mean absolute error was 0.33 eV (29% of the mean size) in rev-vdW-DF2, 0.49 (43%) in r²SCAN+rVV10, 0.33 (29%) in optB88-vdW and 0.29 (25%) in RPBE. In rev-vdW-DF2, all of them were too strong. RPBE's error is mostly that of NH₃ and two alkanes, which it binds too weakly or not at all. In rev-vdW-DF2, 7 differences between them of over 0.2 eV (0.61 on average) were 25% off, and 100% had the right sign. So rev-vdW-DF2 missed our pass mark (0.2 eV and 25%, with differences under 50% off and 85% right in sign). Trends between faces are barely tested. No measured case had a halogen, a precursor or a large ligand, or was on Mo or a compound.", "In all 26 whole reactions that were checked against tabulated enthalpies (of metal halides, carbonyls and RuO₄), all four methods put the way from the gaseous precursor to the film too far uphill, by a mean 1.6 to 1.9 eV a molecule (47% to 57% of the mean size). Their spread doesn't show this error, and how it's shared among the steps is unknown.", "A random 75 early fragments were searched again, about three times as hard and from another seed. In rev-vdW-DF2 that found a state over 0.1 eV lower (3% of a mean formation energy) in 6 of them, by at most 0.8 eV. The larger ones among them had had about 50 to 65 starts on PET-MAD, where later ones have 112."], "first_starts_that_became_something_else_on_PET-MAD": {"Rh(CH2CHCHCH)* + H*": 1, "RhH(CH2CHCHCH)*": 1, "Rh* + CH2CHCHCH2*": 1, "RhH(CH2CHCCH2)*": 1}, "formation_energy_eV": {"reaction": "Rh(solid) + 4 CH4(g) → Rh(CH2CHCHCH2)* + 5 H2(g)", "rev-vdW-DF2": 2.38, "r²SCAN+rVV10": 2.61, "optB88-vdW": 2.36, "RPBE": 3.73, "range": "1.37 eV, 49% of their mean size (0.25 eV without RPBE)", "signs": "agree"}, "in_rev-vdW-DF2": {"bonded": "Rh to 5 Rh; C to 1 Rh (×2)", "bonds_to_the_slab_Å": {"Rh1–Rh(s)": [2.56, 2.59, 2.64, 2.68, 2.69], "C7–Rh(s)": [2.19], "C9–Rh(s)": [2.09]}, "own_bonds_Å": {"Rh1–C2": 2.11, "Rh1–C5": 2.2, "C2–C5": 1.42, "C5–C7": 1.46, "C7–C9": 1.46}, "bader_charge_e": -0.02, "bader_charges_e": {"Rh1": 0.12, "C2": -0.11, "C5": -0.07, "C7": -0.08, "C9": -0.12}, "work_function_eV": {"clean": 5.15, "with_it": 4.57}, "d_band_centre_of_the_bonded_atoms_when_clean_eV": -1.73, "largest_move_of_a_slab_atom_Å": 0.14, "wavenumbers_cm-1": "47 81 98 122 143 164 275 314 387 428 462 516 621 687 790 859 885 898 934 993 1108 1171 1193 1261 1383 1403 1461 2946 2960 3007 3014 3024 3092", "poses_and_their_eV_above_it_on_the_structures_mesh": [["Rh to 5 Rh; C to 1 Rh (×2)", 0.0], ["Rh to 5 Rh; C to 1 Rh (×2)", 0.04], ["Rh to 5 Rh; C to 1 Rh; C to 2 Rh; H to 1 Rh", 0.07], ["Rh to 5 Rh; C to 1 Rh (×3)", 0.34]], "structure_Å": "Rh1 0.00 0.00 0.79; C2 -0.30 0.21 2.87; H3 0.50 0.83 3.29; H4 -0.41 -0.78 3.32; C5 -1.41 0.82 2.25; H6 -1.39 1.91 2.09; C7 -2.72 0.19 2.10; H8 -2.84 -0.78 2.60; C9 -3.91 1.03 2.01; H10 -3.75 2.11 2.17; H11 -4.80 0.64 2.54; Rh(s) 1.05 -0.74 -1.42; Rh(s) -1.07 1.01 -1.40; Rh(s) 1.37 1.81 -0.66; Rh(s) -2.49 -0.72 0.13; Rh(s) -0.35 -2.45 0.02; Rh(s) -4.59 0.90 0.04"}, "run_times": ["a search for a fragment's poses with the learned potential PET-MAD (83 atoms): 600 s on 16 vCPUs (AMD EPYC).", "relaxations with a learned potential, and not DFT (83 atoms): 21 s on one shared H100.", "rev-vdW-DF2 relaxation of a slab, 6 runs (72 to 83 atoms): 34 to 826 s each on 16 vCPUs (AMD EPYC, Intel Xeon).", "rev-vdW-DF2 single point on a slab, with a search for lower electronic states, 3 runs (72 to 83 atoms): 25 to 1,372 s each on 16 vCPUs (AMD EPYC, Intel Xeon).", "r²SCAN+rVV10 single point on a slab, with a search for lower electronic states, 2 runs (72 to 83 atoms): 122 to 553 s each on 16 vCPUs (AMD EPYC, Intel Xeon).", "optB88-vdW single point on a slab, with a search for lower electronic states, 2 runs (72 to 83 atoms): 38 to 50 s each on 16 vCPUs (AMD EPYC).", "RPBE single point on a slab, with a search for lower electronic states, 2 runs (72 to 83 atoms): 29 to 55 s each on 16 vCPUs (AMD EPYC).", "rev-vdW-DF2 force constants of an adsorbate by finite differences in the DFT code, 2 runs (83 atoms): 1,551 to 1,713 s each on 16 vCPUs (Intel Xeon)."]}